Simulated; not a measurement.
{"formula": "Y2Au2In", "space_group": "P4/mbm", "property": "surface energy and work function", "of": {"face": "(2 0 1)", "termination": "Au, with Y at 0.26 Å beneath it as cut"}, "method": {"name": "r²SCAN on a slab", "program": "dft", "known_error": "In our r²SCAN tests, work functions were 0.2 eV too low on average and up to 0.7 (37 faces of 16 crystals), and five elements' mean surface energies within 21% of measurement; compounds' are untested."}, "notes": ["The surface stress is rough: in our test on one face of a metal, it went from 0.8 to 1.9 N/m with the mesh and the thickness.", "The cut breaks 13.9 Y–Au (2.93 to 3.03 Å), 9.3 Y–In (3.48 Å), 4.6 Au–In (3.11 Å) and 2.3 In–In (3.73 Å) bonds per nm², for the two new faces together.", "The slab is bare and stoichiometric. A learned potential (PET-OMat) chose its cut and starting positions, from which r²SCAN relaxed it. A reconstruction may have been missed, and no other thickness was tried.", "The values leave out spin–orbit coupling."], "values": {"surface_energy_J_per_m2": 1.04, "work_function_eV": 3.47, "tensile_surface_stress_averaged_over_directions_N_per_m": 0.8, "outer_atoms_move_out_from_slab_middle_A": {"Au": -0.23}}, "structure": {"cell": {"a": 7.92, "c": 3.731}, "sites": [["Y", "4g", 0.1696, 0.6696, 0], ["Au", "4h", 0.3717, 0.8717, 0.5], ["In", "2b", 0, 0, 0.5]], "relaxed_in": "r²SCAN", "starting_structure": "a calculated one from the Materials Project", "slab": {"atoms": 40, "thickness_A": 10.9, "surface_cell": {"a": 7.92, "b": 10.88, "gamma": 90.0}}}, "ground_state": {"method": "r²SCAN", "program": "dft", "energy_above_hull_meV_per_atom": 0, "magnetic_order": "none"}, "run_times": {"this_property": ["The learned potential PET-OMat, first guess at the structure, which DFT may not use (10 atoms): 6 s on 4 vCPUs (Intel Xeon).", "The learned potential PET-OMat, screening and relaxations of candidate slabs, 3 runs (at most 112 atoms): from 31 s (1 face) to 2.8 min (10 faces) on 16 vCPUs (Intel Xeon), summing to 4.4 min.", "r²SCAN relaxation in a fixed cell, 6 runs (cell with vacuum): from 56 s to 2.2 min (both of those: 30 atoms, 40 k-points, 5 steps) on 16 vCPUs (AMD EPYC), summing to 7.6 min.", "r²SCAN single point, 10 runs: from 19 s (10 atoms, 840 k-points) to 65 s (40 atoms, 60 k-points, cell with vacuum) on 16 vCPUs (AMD EPYC), summing to 7.2 min.", "Together these used 5.1 vCPU-hours.", "These runs were for 6 cuts of its faces together."]}}